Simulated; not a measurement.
{"material": "amorphous Zn₇₀Zr₃₀ oxide", "nominal_atomic_percent": {"O": 56.52, "Zn": 30.43, "Zr": 13.04}, "how_its_cells_were_made": "The learned potential PET-MAD-S 1.6 cooled 6 melts of about 100 atoms (starting temperature 3200 to 4000 K) at 70 to 88 K/ps, with its pressure corrected to DFT's, to 45% of their starting temperature, and then to 300 K in a few ps. VASP, in r²SCAN+rVV10 without spin, then relaxed each glass's atoms and volume at 0 K. Springs kept the hot anions from pairing. So fast a quench leaves more disorder than a real glass has, and the composition may really crystallise or unmix.", "cell": "Number 4 of 6. One cell's values scatter about the glass's.", "atoms_in_the_cell": {"O": 56, "Zn": 30, "Zr": 13}, "structure": {"method": "A learned potential's quench, last relaxed in r²SCAN+rVV10 by our DFT code.", "cubic_cell_side_angstrom": 10.752, "positions_angstrom": {"O": [[5.41, 6.86, 1.4], [7.58, 10.75, 9.4], [7.52, 6.7, 8.63], [7.04, 10.69, 1.7], [1.96, 5.51, 0.14], [10.49, 10.62, 8.4], [1.99, 8.53, 0.0], [3.49, 7.41, 4.25], [9.74, 5.55, 10.6], [4.74, 4.11, 0.83], [1.16, 1.74, 3.38], [2.7, 10.59, 8.95], [4.27, 9.61, 1.98], [9.47, 1.1, 2.38], [7.13, 3.76, 5.42], [10.04, 10.61, 0.33], [8.59, 2.88, 10.34], [2.02, 0.12, 1.39], [6.38, 0.91, 4.69], [3.56, 3.1, 8.82], [1.51, 2.29, 7.16], [7.81, 8.22, 0.57], [7.11, 5.34, 0.02], [8.13, 9.48, 6.61], [4.61, 6.22, 9.37], [10.15, 8.05, 1.96], [4.9, 6.12, 6.26], [10.45, 3.51, 1.66], [10.21, 6.63, 5.08], [8.97, 4.8, 7.04], [2.15, 2.89, 0.91], [5.97, 8.95, 4.08], [4.12, 3.4, 5.41], [10.65, 4.1, 8.64], [2.2, 5.32, 6.49], [6.56, 4.01, 8.4], [10.48, 1.15, 5.69], [5.11, 8.99, 9.95], [7.49, 6.75, 5.8], [10.46, 7.54, 7.89], [4.48, 1.7, 2.88], [6.95, 3.17, 2.53], [10.19, 3.89, 4.92], [4.69, 0.94, 10.62], [8.83, 1.96, 7.62], [5.77, 1.17, 7.36], [5.13, 4.89, 3.54], [0.42, 2.01, 10.08], [9.06, 9.66, 3.79], [3.19, 0.06, 5.08], [2.66, 7.77, 8.3], [1.06, 9.42, 3.6], [2.19, 4.82, 3.32], [5.28, 9.24, 6.87], [8.14, 5.73, 2.88], [1.41, 9.42, 6.51]], "Zn": [[6.29, 10.47, 0.01], [2.82, 0.8, 3.31], [7.04, 2.62, 7.05], [5.6, 10.73, 2.97], [4.05, 2.31, 1.1], [5.0, 4.32, 9.65], [9.5, 10.73, 6.74], [5.74, 7.77, 5.59], [0.51, 6.26, 6.68], [4.92, 0.19, 5.82], [2.96, 4.64, 1.56], [8.57, 2.72, 1.66], [1.62, 0.62, 6.12], [3.05, 3.46, 6.97], [0.66, 3.65, 3.44], [3.62, 6.27, 7.63], [4.8, 7.96, 2.84], [4.79, 1.62, 8.85], [3.99, 9.2, 8.21], [1.99, 1.71, 9.01], [2.47, 8.92, 4.88], [6.55, 5.45, 7.05], [8.61, 7.62, 7.23], [9.06, 6.62, 1.28], [2.93, 6.92, 10.16], [10.48, 0.39, 3.94], [7.48, 9.93, 4.79], [6.75, 10.18, 7.79], [1.13, 8.88, 1.71], [10.34, 8.14, 3.98]], "Zr": [[9.25, 1.09, 9.56], [8.51, 4.75, 9.17], [3.43, 9.99, 0.24], [5.73, 2.86, 4.19], [8.63, 5.32, 4.87], [0.54, 1.47, 1.36], [0.98, 9.02, 8.39], [8.8, 9.76, 1.71], [6.36, 7.26, 10.29], [3.52, 5.39, 4.7], [0.53, 4.18, 10.59], [10.32, 3.09, 6.78], [6.35, 5.07, 1.9]]}}, "density": {"method": "The volume that VASP's r²SCAN+rVV10 gave after the learned potential's quench.", "known_error": "It was 4% from the measured density (root mean square) in 45 oxide glasses and dense films.", "g_per_cm3": 5.4}, "thermal_conductivity": {"method": "Calculated by the harmonic theory of Allen and Feldman, in r²SCAN+rVV10 without spin, by our plane-wave PAW DFT code. That relaxed the cell's atoms again at its volume, to 0.003 eV/Å, and found its force constants by perturbation theory, at 500 eV and Γ. They were interpolated to 4×4×4 wavevectors, with the long-ranged forces of the Born charges. A mode's diffusivity sums its couplings to the others by the heat flux, and we gave that sum's delta function a Gaussian's standard deviation of 0.99 meV, which is four spacings of the lower half of the modes. The modes have Bose–Einstein statistics, and the structure is frozen at every temperature. Anharmonicity, the long free paths of sound waves, any electrons' heat and a film's interfaces are left out.", "known_error": "It usually reads low, and it failed its check on films. For about 55 bulk oxide glasses at room temperature, it gave a median 0.8 of the measured value, and 0.65 to 1.1 for eight in ten. About a quarter of those were measured as diffusivities, which we multiplied by our own heat capacities. For 19 oxide and nitride films the median was 0.8 too, but that range was 0.5 to 1.6, and it predicted the changes between one laboratory's films no better than assuming none. In–Zn and In–Ga–Zn oxides read 0.45 to 0.75, and no oxide of Hf or Zr could be checked. Other temperatures are nearly unchecked, and the cold values can be much lower still, as Si₃N₄'s was at 100 K.", "at_300_k_w_per_m_k": 0.855, "along_x_y_and_z_at_300_k_w_per_m_k": [0.85, 0.846, 0.869], "by_temperature_w_per_m_k": {"100 K": 0.478, "150 K": 0.633, "200 K": 0.737, "250 K": 0.807, "300 K": 0.855, "400 K": 0.913, "500 K": 0.944, "600 K": 0.962}}, "dielectric_response": {"method": "Perturbation theory in r²SCAN+rVV10 by our DFT code, on a shifted 2×2×2 mesh, with the ions' part from the harmonic modes at Γ. One soft mode can dominate that part in a cell.", "known_error": "These weren't themselves checked against measurements. In 356 oxide cells both constants were a median 2% above those of a method in VASP, whose static constant erred by about 25% against measured oxides. That one was 1.6 to 1.8 times too high for five of nine films with much La or Zr, and only 0.4 to 0.6 of the four highest measured constants, those of Nb₂O₅, SrTa₂O₆, LaLuO₃ and a bismuth borate.", "electronic_dielectric_constant": 4.2, "static_dielectric_constant": 19.3, "mean_born_charges_e": {"O": -2.31, "Zn": 2.13, "Zr": 5.06}}, "run_times": ["r²SCAN+rVV10 relaxation, perturbation theory with a field and Allen–Feldman sums in our DFT code (99 atoms): 618 s on 16 vCPUs (AMD EPYC)."]}